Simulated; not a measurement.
{"material": "Pm-3m PrCd(110) on P2₁3 CoSi(110)", "family": "joints between two conductors", "design": {"substrate": "CoSi", "film": "PrCd", "fit": 1}, "method": "One abrupt interface between two stoichiometric slabs in vacuum, at 0 K, with the film strained to the substrate. Indices are on the axes of each space group's standard setting. Each crystal was relaxed beforehand in r²SCAN+rVV10 in VASP. The learned potential PET-MAD ranked its faces and endings, and with D3 chose the arrangement, and but for magnetic metals and some other magnets set the film's thinning and inner displacements and each slab's far face, which DFT holds as they are. r²SCAN+rVV10 in our DFT code (PAW, 480 eV, dipole correction) relaxed up to 6 Å on each side of the interface, and the same atoms of each slab alone, for up to three pairs of endings. The values are those of the pair with the highest work of separation less the cost of its two cuts, which is the potential's less what the bare slabs gain in DFT.", "check_against_measurements": {"summary": "The works were compared with published values for 30 pairs. The 6 pairs of solid elements, whose values rest on estimated surface energies, were 0.27 J/m² off (root mean square), but the 24 of a metal on a carbide, nitride or boride, mostly measured as liquid drops and then raised by 28% (the median by which the solid metals' calculated surface energies exceed their liquids' measured surface tensions), were 1.3 J/m² too high on average, and their differences hardly beat predicting none (1.15 against 1.26 J/m²). The work functions of 41 faces, nearly all of elements, were 0.31 eV off, and 0.11 eV too low on average. Works between other compounds, and the distance, are unchecked. About a fifth of the library was added after this comparison: most of its magnets, ordered alloys and semimetals, every crystal of over 24 atoms, and those with Pr, Nd or a noble gas.", "properties": {"work of separation": {"bar": "missed, with an error in a change of 1.18 J/m², against a bar of 0.45 and 1.44 for predicting no change", "least_change_taken_as_resolved": "1.45 J/m²"}, "contact potential": {"bar": "missed, with an error in a change of 0.41 eV, against a bar of 0.30 and 0.82 for predicting no change", "least_change_taken_as_resolved": "0.45 eV"}}}, "warnings": ["The 4f electrons of Pr are held in the core, as for a trivalent atom, by pslibrary's PAW files with an added f projector that was set by agreement with VASP.", "Nothing tests how far the two crystals would react in time, or whether this interface could be grown. Other faces, endings or oxygen contents can give very different values."], "substrate": {"formula": "CoSi", "space_group": "P2_13", "lattice_lengths_A": [4.376, 4.376, 4.376], "face": "(110)", "cells_in_the_ending": 1, "outer_planes_before_relaxing": "Si, CoSi at 0.6 Å, Co₂ at 1.4 Å, CoSi at 2.1 Å", "on_the_relaxed_bare_face": "each element's outermost atom lies at a depth of 0.0 Å for Si and 0.6 Å for Co", "bare_work_function_eV": 5.1}, "film": {"formula": "PrCd", "space_group": "Pm-3m", "lattice_lengths_A": [3.85, 3.85, 3.85], "face": "(110)", "cells_in_the_ending": 1, "outer_planes_before_relaxing": "PrCd, PrCd at 2.7 Å", "on_the_relaxed_bare_face": "each element's outermost atom lies at a depth of 0.0 Å for Pr and 0.1 Å for Cd", "note": "The lattice lengths are the unstrained crystal's, and the bare levels the strained film's.", "bare_work_function_eV": 3.55}, "fit": "4 cells of PrCd(110) on 3 of CoSi(110), with [001] along [1-11], in 81.2 Å² and 136 atoms; the film is strained by −1.6% and −1.6% in the plane and +1.8% along its normal", "values": {"work_of_separation_J_per_m2": 2.64, "shortest_distance_across_A": 2.63, "contact_potential_eV": -1.56}, "standard_errors": {}, "definitions": {"work_of_separation_J_per_m2": "The energy to part the interface into two relaxed slabs, with the film still strained.", "shortest_distance_across_A": "The shortest distance between an atom of the substrate and one of the film.", "contact_potential_eV": "The film's work function less the substrate's, on the bare faces that join."}, "search": ["the learned potential PET-MAD, with D3's dispersion, relaxed 32 placings, and has a work of separation of 2.76 J/m² for this one", "CoSi ends, before relaxing and in one cell of its face, in Si, CoSi at 0.6 Å, Co₂ at 1.4 Å, CoSi at 2.1 Å", "PrCd ends, before relaxing and in one cell of its face, in PrCd, PrCd at 2.7 Å", "the potential has no spin, and was given La in place of Pr"], "other_endings": [], "bonding": "shortest distance across 2.63 Å (Cd–Si, the film's atom first); contacts within 1.17 times their covalent radii and 0.7 Å of both atoms' shortest: Cd–Si 4.9 per nm² at 2.63–2.79 Å, Pr–Co 8.6 per nm² at 2.76–3.44 Å, Pr–Si 12.3 per nm² at 2.77–3.48 Å, Cd–Co 4.9 per nm² at 2.82–3.14 Å", "structure": {"cell_A": [[4.376, 6.188, 0.0], [-8.752, 6.188, 0.0], [0.0, 0.0, 38.4]], "symbols": "Si Co Si Co Co Co Si Si Si Co Si Co Co Co Si Si Si Co Si Co Co Co Si Si Si Co Si Co Co Co Si Si Si Co Si Co Co Co Si Si Si Co Si Co Co Co Si Si Si Co Si Co Co Co Si Si Si Co Si Co Co Co Si Si Si Co Si Co Co Co Si Si Si Co Si Co Co Co Si Si Si Co Si Co Co Co Si Si Si Co Si Co Co Co Si Si Pr Cd Pr Cd Pr Cd Pr Cd Pr Cd Pr Cd Pr Cd Pr Cd Pr Cd Pr Cd Pr Cd Pr Cd Pr Cd Pr Cd Pr Cd Pr Cd Pr Cd Pr Cd Pr Cd Pr Cd", "substrate_atoms": 96, "positions_from_the_learned_potential_A": [[-1.73, 6.06, 6.63], [-3.89, 11.71, 7.21], [-2.64, 9.84, 7.19], [-0.49, 9.35, 7.85], [-2.63, 7.71, 8.02], [-6.1, 5.31, 8.77], [-0.4, 7.2, 8.53], [-3.97, 10.84, 9.28], [-1.78, 9.26, 9.64], [-3.91, 8.62, 10.24], [-2.6, 6.78, 10.22], [-0.47, 6.19, 10.89], [-2.65, 10.83, 11.14], [-1.72, 8.39, 11.77], [-4.79, 4.06, 11.76], [-3.97, 7.74, 12.34], [-1.78, 6.19, 12.73], [-3.91, 11.72, 13.3], [-2.6, 9.86, 13.31], [-0.46, 9.28, 13.94], [-2.65, 7.73, 14.19], [-6.09, 5.3, 14.83], [-0.41, 7.15, 14.87], [-3.96, 10.85, 15.42], [-1.77, 9.31, 15.78], [-3.91, 8.64, 16.31], [-2.6, 6.72, 16.48], [-0.47, 6.21, 17.09], [-2.65, 10.81, 17.26], [-1.7, 8.37, 17.84], [-4.8, 4.08, 17.9], [-3.92, 7.88, 18.4], [-6.1, 6.06, 6.63], [0.48, 5.53, 7.21], [1.74, 3.65, 7.19], [-4.86, 9.35, 7.85], [-7.01, 7.71, 8.02], [2.65, 5.31, 8.77], [-4.78, 7.2, 8.53], [0.41, 4.65, 9.28], [-6.16, 9.26, 9.64], [0.47, 2.43, 10.24], [-6.97, 6.78, 10.22], [-4.84, 6.19, 10.89], [1.73, 4.64, 11.14], [-6.1, 8.39, 11.77], [-4.79, 10.25, 11.76], [0.41, 1.55, 12.34], [-6.15, 6.19, 12.73], [0.47, 5.53, 13.31], [1.78, 3.67, 13.32], [-4.84, 9.28, 13.95], [-7.03, 7.73, 14.19], [2.63, 5.3, 14.84], [-4.78, 7.15, 14.85], [0.4, 4.67, 15.45], [-6.17, 9.29, 15.8], [0.45, 2.43, 16.32], [-6.95, 6.75, 16.44], [-4.82, 6.22, 17.07], [1.69, 4.58, 17.27], [-6.12, 8.41, 17.91], [-4.77, 10.24, 17.88], [0.43, 1.46, 18.34], [2.65, 6.06, 6.63], [-3.89, 5.53, 7.21], [-2.64, 3.65, 7.19], [-0.49, 3.16, 7.85], [1.75, 7.71, 8.02], [-1.72, 5.31, 8.77], [-0.4, 1.01, 8.53], [-3.97, 4.65, 9.28], [-1.78, 3.07, 9.64], [0.47, 8.62, 10.24], [1.78, 6.78, 10.22], [3.91, 6.19, 10.89], [-2.65, 4.64, 11.14], [-1.72, 2.2, 11.77], [-0.41, 4.06, 11.76], [0.41, 7.74, 12.34], [2.6, 6.19, 12.73], [-3.91, 5.53, 13.3], [-2.6, 3.67, 13.31], [-0.46, 3.09, 13.94], [1.72, 7.73, 14.19], [-1.72, 5.3, 14.82], [-0.42, 0.96, 14.83], [-3.98, 4.66, 15.41], [-1.76, 3.07, 15.81], [0.48, 8.61, 16.35], [1.77, 6.72, 16.56], [3.9, 6.16, 16.98], [-2.68, 4.59, 17.18], [-1.72, 2.23, 17.96], [-0.46, 4.12, 17.95], [0.43, 7.8, 18.5], [-1.22, 8.87, 31.77], [-2.32, 2.69, 31.42], [0.95, 7.33, 28.71], [-4.52, 4.24, 29.06], [-1.24, 8.88, 25.99], [-2.33, 2.69, 25.99], [0.78, 7.4, 23.45], [-4.27, 4.38, 22.95], [-1.79, 9.33, 20.42], [-2.63, 2.55, 20.74], [3.15, 5.78, 31.77], [-6.69, 5.78, 31.42], [-3.43, 10.42, 28.71], [-0.14, 1.15, 29.06], [3.14, 5.79, 25.99], [-6.71, 5.79, 25.99], [-3.26, 10.35, 23.17], [-0.36, 0.93, 23.07], [3.05, 5.9, 19.97], [-6.37, 6.3, 19.78], [-3.41, 5.78, 31.77], [-0.13, 5.78, 31.42], [-1.24, 4.23, 28.71], [-2.33, 7.34, 29.06], [-3.43, 5.79, 25.99], [-0.15, 5.79, 25.99], [-1.06, 4.16, 23.23], [-2.51, 7.12, 22.93], [-2.94, 5.55, 19.8], [-0.09, 6.25, 20.74], [0.96, 2.69, 31.77], [-4.51, 8.87, 31.42], [-5.61, 7.33, 28.71], [2.05, 4.24, 29.06], [0.95, 2.69, 25.99], [-4.52, 8.88, 25.99], [-5.79, 7.19, 23.14], [2.27, 4.39, 23.14], [0.64, 3.08, 20.62], [-4.92, 8.91, 20.66]], "relaxed_positions_A": [[-1.73, 6.06, 6.63], [-3.89, 11.71, 7.21], [-2.64, 9.84, 7.19], [-0.49, 9.35, 7.85], [-2.63, 7.71, 8.02], [-6.1, 5.31, 8.77], [-0.4, 7.2, 8.53], [-3.97, 10.84, 9.28], [-1.78, 9.26, 9.64], [-3.91, 8.62, 10.24], [-2.6, 6.78, 10.22], [-0.47, 6.19, 10.89], [-2.65, 10.83, 11.14], [-1.72, 8.39, 11.77], [-4.79, 4.06, 11.76], [-3.97, 7.74, 12.34], [-1.78, 6.19, 12.73], [-3.92, 11.73, 13.31], [-2.6, 9.86, 13.32], [-0.46, 9.28, 13.94], [-2.65, 7.73, 14.21], [-6.1, 5.3, 14.87], [-0.41, 7.15, 14.88], [-3.96, 10.85, 15.43], [-1.76, 9.32, 15.8], [-3.9, 8.66, 16.33], [-2.6, 6.72, 16.48], [-0.46, 6.23, 17.14], [-2.68, 10.79, 17.32], [-1.69, 8.36, 17.84], [-4.81, 4.11, 17.95], [-3.88, 7.89, 18.41], [-6.1, 6.06, 6.63], [0.48, 5.53, 7.21], [1.74, 3.65, 7.19], [-4.86, 9.35, 7.85], [-7.01, 7.71, 8.02], [2.65, 5.31, 8.77], [-4.78, 7.2, 8.53], [0.41, 4.65, 9.28], [-6.16, 9.26, 9.64], [0.47, 2.43, 10.24], [-6.97, 6.78, 10.22], [-4.84, 6.19, 10.89], [1.73, 4.64, 11.14], [-6.1, 8.39, 11.77], [-4.79, 10.25, 11.76], [0.41, 1.55, 12.34], [-6.15, 6.19, 12.73], [0.46, 5.54, 13.33], [1.77, 3.67, 13.33], [-4.84, 9.28, 13.95], [-7.03, 7.73, 14.22], [2.62, 5.29, 14.87], [-4.78, 7.15, 14.86], [0.4, 4.66, 15.47], [-6.18, 9.29, 15.83], [0.45, 2.42, 16.37], [-6.94, 6.73, 16.45], [-4.81, 6.22, 17.1], [1.65, 4.57, 17.34], [-6.12, 8.37, 17.94], [-4.83, 10.23, 17.89], [0.45, 1.4, 18.37], [2.65, 6.06, 6.63], [-3.89, 5.53, 7.21], [-2.64, 3.65, 7.19], [-0.49, 3.16, 7.85], [1.75, 7.71, 8.02], [-1.72, 5.31, 8.77], [-0.4, 1.01, 8.53], [-3.97, 4.65, 9.28], [-1.78, 3.07, 9.64], [0.47, 8.62, 10.24], [1.78, 6.78, 10.22], [3.91, 6.19, 10.89], [-2.65, 4.64, 11.14], [-1.72, 2.2, 11.77], [-0.41, 4.06, 11.76], [0.41, 7.74, 12.34], [2.6, 6.19, 12.73], [-3.92, 5.54, 13.31], [-2.6, 3.67, 13.33], [-0.46, 3.09, 13.95], [1.72, 7.72, 14.21], [-1.71, 5.3, 14.85], [-0.42, 0.96, 14.85], [-3.97, 4.66, 15.42], [-1.76, 3.07, 15.83], [0.49, 8.63, 16.36], [1.77, 6.72, 16.55], [3.89, 6.14, 17.01], [-2.7, 4.59, 17.21], [-1.67, 2.23, 17.98], [-0.5, 4.15, 18.0], [0.48, 7.87, 18.5], [-1.36, 8.96, 31.7], [-2.46, 2.77, 31.35], [0.81, 7.41, 28.64], [-4.65, 4.33, 28.99], [-1.38, 8.97, 25.93], [-2.47, 2.78, 25.93], [0.59, 7.49, 23.26], [-4.42, 4.5, 23.08], [-1.68, 9.22, 20.46], [-2.52, 2.54, 20.66], [3.01, 5.86, 31.7], [-6.83, 5.86, 31.35], [-3.56, 10.5, 28.64], [-0.28, 1.23, 28.99], [3.0, 5.87, 25.93], [-6.85, 5.87, 25.93], [-3.4, 10.44, 23.18], [-0.51, 1.05, 23.13], [3.22, 5.88, 20.11], [-6.39, 6.25, 19.9], [-3.55, 5.86, 31.7], [-0.27, 5.86, 31.35], [-1.38, 4.32, 28.64], [-2.46, 7.42, 28.99], [-3.56, 5.87, 25.93], [-0.28, 5.87, 25.93], [-1.23, 4.24, 23.18], [-2.69, 7.2, 23.03], [-3.05, 5.57, 19.9], [-0.03, 6.14, 20.51], [0.83, 2.77, 31.7], [-4.64, 8.96, 31.35], [-5.75, 7.41, 28.64], [1.91, 4.33, 28.99], [0.81, 2.78, 25.93], [-4.66, 8.97, 25.93], [-5.95, 7.37, 23.15], [2.12, 4.52, 23.18], [0.75, 3.05, 20.57], [-4.86, 8.85, 20.66]], "largest_force_eV_per_A": 0.047}, "run_times": ["structure search with the learned potential PET-MAD and D3 (136 atoms): 153 s on 16 vCPUs (AMD EPYC).", "r²SCAN+rVV10 relaxation of a slab in our DFT code, 3 runs (40 to 136 atoms): 45 to 372 s each on 16 vCPUs (AMD EPYC).", "r²SCAN+rVV10 single point of a slab in our DFT code, 3 runs (40 to 136 atoms): 57 to 255 s each on 16 vCPUs (AMD EPYC)."]}